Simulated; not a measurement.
{"formula": "Tl2(SH)Cl", "space_group": "P2_1/m", "property": "Bader charges", "method": {"name": "r²SCAN+rVV10, with Bader's analysis of the density", "program": "our DFT code", "known_error": "In our tests on over 100 crystals, our DFT code's and VASP's mean charges of an element differed by 0.01 e in the median, and by about 0.3 e at most, in perchlorates, where our DFT code's match a calculation with all the electrons."}, "notes": ["A Bader charge is not an oxidation state: in a salt it's usually smaller, and in an alloy it also counts how the atoms share the space.", "Our own script averages the atoms' charges, and gives any maximum of the density on a bond between two like atoms of a non-metal or metalloid to those atoms.", "The values leave out spin–orbit coupling.", "The remaining notes are on the crystal's structure and ground state.", "Without spin–orbit coupling, the gap in r²SCAN+rVV10 of a halide of Tl or Pb is typically about 10% too narrow.", "With spin–orbit coupling a gap in r²SCAN+rVV10 is usually too narrow, so it needn't be nearer the real one than the gap without."], "caution": "The crystal's structure or ground state is in some doubt; see the notes after the results.", "values": {"mean_charges_e": {"Tl": 0.66, "H": -0.05, "S": -0.54, "Cl": -0.72}, "mean_basin_volumes_Å3": {"Tl": 29.4, "H": 6.0, "S": 27.9, "Cl": 30.9}}, "structure": {"cell": {"a": 6.624, "b": 4.629, "c": 8.674, "beta": 111.68}, "sites": [["Tl", "2e", 0.1593, 0.25, -0.0452], ["Tl", "2e", 0.6764, 0.25, 0.4131], ["H", "2e", 0.6556, 0.25, 0.7365], ["S", "2e", 0.5517, 0.25, 0.8441], ["Cl", "2e", 0.0603, 0.25, 0.3222]], "relaxed_in": "r²SCAN+rVV10", "starting_structure": "a calculated one from the Alexandria database"}, "ground_state": {"method": "r²SCAN+rVV10", "program": "our DFT code", "energy_above_hull_meV_per_atom": 22, "magnetic_order": "none"}, "notes_on_the_results": {"notes": ["The remaining notes are on the crystal's structure and ground state.", "The crystal's relaxation moved far from the starting structure."]}, "run_times": {"this_property": ["Our DFT code, r²SCAN+rVV10 single point with Bader charges (10 atoms, 168 k-points): 8 s on 16 vCPUs (Intel Xeon)."]}}